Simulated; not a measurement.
{"series": "On oxides, a metal atom takes 2 tfac", "what_changes": "the surface", "about": "These values are gathered from the members' own records, and the series may have further members that aren't given here. A pair of members is compared in the methods that have both. The methods disagree on it if two put it in opposite orders, each by more than any stated margin, and it's otherwise too close to tell if one is within that margin. Signs are counted likewise. A percentage is null where the mean size is within the margin. Agreement between methods doesn't show that they're right.", "quantities": [{"quantity": "the energy to take up the last ligand from its acid, in eV", "methods_and_checks": ["A model of a step in thermal atomic layer etching. Materials and reagents are varied systematically, so this pair needn't be a known or workable etch. Each value is the energy of its equation's right side less the left, so a large positive one is a very unfavourable step. What isn't in square brackets is a gas. Each gas is the one written molecule, though some would condense or form dimers, as those of Al and Ga do strongly. Plane-wave PAW DFT, with no zero-point terms. Learned potentials proposed the structures, r²SCAN+rVV10 converged them, and any other method is a single point on those. RPBE has no dispersion term, so can put a state that dispersion binds, as it does a large adsorbed molecule, far too high. This sort missed our check against whether acetylacetone etches oxide powders continuously, a little or not at all, which tests only an order. Over 9 cases, the energy of an atom's whole removal from one flat face in r²SCAN+rVV10 put 7 of 20 like pairs (35%) in the measured order, where the mark was 75% and chance gives 50%. So these energies alone don't tell which oxides an acid etches. No other acid was tested. Split afterwards, 4 of 6 pairs of one valence were right, but only 3 of the other 14. The likely reason is that these energies lack the entropy of the gas that is used up, and so favour a metal that takes more ligands. With two or more ligands on the atom, one search alone can miss a far lower form. "], "members": [{"member": "amorphous SiO₂ with 1.4 free OH per nm²", "note": "[Si with 1 tfac, 1 H] + Htfac → [Si with 2 tfac, 2 H]. With 2 tfac, the Si atom has moved 2.5 Å from its site, and is already partly removed. tfac is trifluoroacetylacetonate. By a learned potential, the surface with 2 tfac on its Si atom and 2 H on its O atoms is metastable by about 0.4 eV. The reacting Si is in a strained three-membered ring, so it's probably more reactive than most of a silica surface. The whole face can rebuild to a lower form. Its own record lists a doubt.", "r²SCAN+rVV10": -0.63, "HSE06-D3(BJ)": -0.56, "rev-vdW-DF2": -0.46, "RPBE": 0.44, "ωB97M-V": -0.75}, {"member": "bare CaO(100)", "note": "[Ca with 1 tfac, 1 H] + Htfac → [Ca with 2 tfac, 2 H]. With 2 tfac, a ligand is mainly bonded to a neighbouring Ca atom. tfac is trifluoroacetylacetonate.", "r²SCAN+rVV10": -2.53, "HSE06-D3(BJ)": -2.6, "rev-vdW-DF2": -2.21, "RPBE": -1.2, "ωB97M-V": -2.61}, {"member": "bare MgO(100)", "note": "[Mg with 1 tfac, 1 H] + Htfac → [Mg with 2 tfac, 2 H]. tfac is trifluoroacetylacetonate. By a learned potential, the surface with 2 tfac on its Mg atom and 2 H on its O atoms is metastable by about 0.6 eV. Its own record lists a doubt.", "r²SCAN+rVV10": -1.35, "HSE06-D3(BJ)": -1.37, "rev-vdW-DF2": -1.12, "RPBE": -0.29, "ωB97M-V": -1.39}, {"member": "bare NiO(100)", "note": "[Ni with 1 tfac, 1 H] + Htfac → [Ni with 2 tfac, 2 H]. With 2 tfac, the Ni atom has moved 2.9 Å from its site, and is already partly removed. tfac is trifluoroacetylacetonate. HSE06-D3(BJ) is less sure here. Its own record lists a doubt.", "r²SCAN+rVV10": -1.61, "HSE06-D3(BJ)": -1.29, "rev-vdW-DF2": -1.4, "RPBE": 0.05, "ωB97M-V": -1.45}, {"member": "bare amorphous HfO₂", "note": "[Hf with 1 tfac, 1 H] + Htfac → [Hf with 2 tfac, 2 H]. tfac is trifluoroacetylacetonate. By a learned potential, the surface with 2 tfac on its Hf atom and 2 H on its O atoms is metastable by about 0.4 eV. Its own record lists a doubt.", "r²SCAN+rVV10": -1.93, "HSE06-D3(BJ)": -1.79, "rev-vdW-DF2": -1.39, "RPBE": 0.59, "ωB97M-V": -2.11}, {"member": "bare anatase TiO₂(101)", "note": "[Ti with 1 tfac, 1 H] + Htfac → [Ti with 2 tfac, 2 H]. With 1 tfac, 1 of the surface's own O has changed site. That state's energy includes this, on which the methods can differ much. With 2 tfac, 1 of the surface's own O has changed site. That state's energy includes this, on which the methods can differ much. tfac is trifluoroacetylacetonate. Its own record lists a doubt.", "r²SCAN+rVV10": -1.37, "HSE06-D3(BJ)": -1.37, "rev-vdW-DF2": -1.06, "ωB97M-V": -1.37}, {"member": "bare bixbyite In₂O₃(111)", "note": "[In with 1 tfac, 1 H] + Htfac → [In with 2 tfac, 2 H]. tfac is trifluoroacetylacetonate. By a learned potential, the surface with 2 tfac on its In atom and 2 H on its O atoms is metastable by about 0.9 eV.", "r²SCAN+rVV10": -1.46, "HSE06-D3(BJ)": -1.29, "rev-vdW-DF2": -0.99, "RPBE": 0.19, "ωB97M-V": -1.49}, {"member": "bare bixbyite Y₂O₃(111)", "note": "[Y with 1 tfac, 1 H] + Htfac → [Y with 2 tfac, 2 H]. With 2 tfac, 2 of the surface's own O have changed site. That state's energy includes this, on which the methods can differ much. tfac is trifluoroacetylacetonate. By a learned potential, the surface with 2 tfac on its Y atom and 2 H on its O atoms is metastable by about 0.8 eV.", "r²SCAN+rVV10": -2.58, "HSE06-D3(BJ)": -2.36, "rev-vdW-DF2": -2.23, "RPBE": -0.95, "ωB97M-V": -2.7}, {"member": "bare hexagonal La₂O₃(0001)", "note": "[La with 1 tfac, 1 H] + Htfac → [La with 2 tfac, 2 H]. tfac is trifluoroacetylacetonate. Its own record lists a doubt.", "r²SCAN+rVV10": -2.6, "HSE06-D3(BJ)": -2.63, "rev-vdW-DF2": -2.17, "RPBE": -0.6, "ωB97M-V": -2.77}, {"member": "bare monoclinic HfO₂(-111)", "note": "[Hf with 1 tfac, 1 H] + Htfac → [Hf with 2 tfac, 2 H]. With 2 tfac, 1 of the surface's own O has changed site. That state's energy includes this, on which the methods can differ much. tfac is trifluoroacetylacetonate. By a learned potential, the surface with 2 tfac on its Hf atom and 2 H on its O atoms is metastable by about 0.5 eV.", "r²SCAN+rVV10": -2.37, "HSE06-D3(BJ)": -2.3, "rev-vdW-DF2": -1.94, "RPBE": -0.35, "ωB97M-V": -2.46}, {"member": "bare monoclinic ZrO₂(-111)", "note": "[Zr with 1 tfac, 1 H] + Htfac → [Zr with 2 tfac, 2 H]. With 2 tfac, 1 of the surface's own O has changed site. That state's energy includes this, on which the methods can differ much. tfac is trifluoroacetylacetonate. By a learned potential, the surface with 2 tfac on its Zr atom and 2 H on its O atoms is metastable by about 0.4 eV.", "r²SCAN+rVV10": -2.25, "HSE06-D3(BJ)": -2.27, "rev-vdW-DF2": -1.88, "RPBE": -0.19, "ωB97M-V": -2.41}, {"member": "bare rutile SnO₂(110)", "note": "[Sn with 1 tfac, 1 H] + Htfac → [Sn with 2 tfac, 2 H]. With 2 tfac, 1 proton lies under the surface, and no way there was calculated. So that state's energy isn't that of binding on top. tfac is trifluoroacetylacetonate. By a learned potential, the surface with 2 tfac on its Sn atom and 2 H on its O atoms is metastable by about 2.5 eV. Its own record lists a doubt.", "r²SCAN+rVV10": -0.27, "HSE06-D3(BJ)": 0.03, "rev-vdW-DF2": 0.0, "RPBE": 1.51, "ωB97M-V": -0.37}, {"member": "bare rutile TiO₂(110)", "note": "[Ti with 1 tfac, 1 H] + Htfac → [Ti with 2 tfac, 2 H]. With 2 tfac, the Ti atom has moved 5.3 Å from its site, and is already partly removed. tfac is trifluoroacetylacetonate. By a learned potential, the surface with 2 tfac on its Ti atom and 2 H on its O atoms is metastable by about 0.9 eV. Its own record lists a doubt.", "r²SCAN+rVV10": -0.72, "HSE06-D3(BJ)": -0.53, "rev-vdW-DF2": -0.51, "RPBE": 0.93, "ωB97M-V": -0.75}, {"member": "bare wurtzite ZnO(10-10)", "note": "[Zn with 1 tfac, 1 H] + Htfac → [Zn with 2 tfac, 2 H]. tfac is trifluoroacetylacetonate. By a learned potential, the surface with 2 tfac on its Zn atom and 2 H on its O atoms is metastable by about 0.8 eV. Its own record lists a doubt.", "r²SCAN+rVV10": -1.75, "HSE06-D3(BJ)": -1.6, "rev-vdW-DF2": -1.35, "RPBE": -0.2, "ωB97M-V": -1.83}, {"member": "bare β-Ga₂O₃(010)", "note": "[Ga with 1 tfac, 1 H] + Htfac → [Ga with 2 tfac, 2 H]. With 1 tfac, 1 of the surface's own O has changed site. That state's energy includes this, on which the methods can differ much. With 2 tfac, 1 of the surface's own O has changed site. That state's energy includes this, on which the methods can differ much. With 2 tfac, the Ga atom has moved 3.8 Å from its site, and is already partly removed. tfac is trifluoroacetylacetonate. By a learned potential, the surface with 1 tfac on its Ga atom and 1 H on its O atoms is metastable by about 0.3 eV. The whole face can rebuild to a lower form. Its own record lists a doubt.", "r²SCAN+rVV10": -2.51, "HSE06-D3(BJ)": -2.34, "rev-vdW-DF2": -2.15, "RPBE": -1.23, "ωB97M-V": -2.36}]}, {"quantity": "the energy for the atom to leave with its ligands, in eV", "methods_and_checks": ["A model of a step in thermal atomic layer etching. Materials and reagents are varied systematically, so this pair needn't be a known or workable etch. Each value is the energy of its equation's right side less the left, so a large positive one is a very unfavourable step. What isn't in square brackets is a gas. Each gas is the one written molecule, though some would condense or form dimers, as those of Al and Ga do strongly. Plane-wave PAW DFT, with no zero-point terms. Learned potentials proposed the structures, r²SCAN+rVV10 converged them, and any other method is a single point on those. RPBE has no dispersion term, so can put a state that dispersion binds, as it does a large adsorbed molecule, far too high. This sort missed our check against whether acetylacetone etches oxide powders continuously, a little or not at all, which tests only an order. Over 9 cases, the energy of an atom's whole removal from one flat face in r²SCAN+rVV10 put 7 of 20 like pairs (35%) in the measured order, where the mark was 75% and chance gives 50%. So these energies alone don't tell which oxides an acid etches. No other acid was tested. Split afterwards, 4 of 6 pairs of one valence were right, but only 3 of the other 14. The likely reason is that these energies lack the entropy of the gas that is used up, and so favour a metal that takes more ligands. With two or more ligands on the atom, one search alone can miss a far lower form. "], "members": [{"member": "bare CaO(100)", "note": "[Ca with 2 tfac, 2 H] → [vacancy, 2 H] + Ca(tfac)₂. With 2 tfac, a ligand is mainly bonded to a neighbouring Ca atom.", "r²SCAN+rVV10": 4.43, "HSE06-D3(BJ)": 4.77, "rev-vdW-DF2": 3.82, "RPBE": 1.37, "ωB97M-V": 4.53}, {"member": "bare MgO(100)", "note": "[Mg with 2 tfac, 2 H] → [vacancy, 2 H] + Mg(tfac)₂. By a learned potential, the surface with 2 tfac on its Mg atom and 2 H on its O atoms is metastable by about 0.6 eV. Its own record lists a doubt.", "r²SCAN+rVV10": 2.92, "HSE06-D3(BJ)": 3.26, "rev-vdW-DF2": 2.33, "RPBE": 0.2, "ωB97M-V": 2.95}, {"member": "bare NiO(100)", "note": "[Ni with 2 tfac, 2 H] → [vacancy, 2 H] + Ni(tfac)₂. With 2 tfac, the Ni atom has moved 2.9 Å from its site, and is already partly removed. In r²SCAN+rVV10 another spin of Ni(tfac)₂ lies within 0.3 eV, which the other methods didn't calculate and may prefer. The Ni ion's spin changes, on which methods differ much. HSE06-D3(BJ) is less sure here. Its own record lists a doubt.", "r²SCAN+rVV10": 3.24, "HSE06-D3(BJ)": 3.07, "rev-vdW-DF2": 1.75, "RPBE": -1.17, "ωB97M-V": 3.42}, {"member": "bare wurtzite ZnO(10-10)", "note": "[Zn with 2 tfac, 2 H] → [vacancy, 2 H] + Zn(tfac)₂. By a learned potential, the surface with 2 tfac on its Zn atom and 2 H on its O atoms is metastable by about 0.8 eV. Its own record lists a doubt.", "r²SCAN+rVV10": 3.27, "HSE06-D3(BJ)": 3.07, "rev-vdW-DF2": 2.54, "RPBE": 0.22, "ωB97M-V": 3.32}], "agreement": {"margin": 0.03, "all methods but RPBE": {"on_each_member's_sign": {"agree": 4, "disagree": 0}, "on_each_pair's_order": {"agree": 3, "disagree": 3}}, "all methods": {"on_each_member's_sign": {"agree": 3, "disagree": 1}, "on_each_pair's_order": {"agree": 3, "disagree": 3}}, "HSE06-D3(BJ) against r²SCAN+rVV10": {"on_each_member's_sign": {"agree": 4, "disagree": 0}, "on_each_pair's_order": {"agree": 3, "disagree": 2, "too_close_to_tell": 1}, "mean_difference": 0.0775, "mean_absolute_difference_as_percent_of_the_mean_size": 7.6, "mean_absolute_difference_in_changes_between_members_as_percent_of_their_mean_size": 46.7}, "rev-vdW-DF2 against r²SCAN+rVV10": {"on_each_member's_sign": {"agree": 4, "disagree": 0}, "on_each_pair's_order": {"agree": 4, "disagree": 1, "too_close_to_tell": 1}, "mean_difference": -0.855, "mean_absolute_difference_as_percent_of_the_mean_size": 24.7, "mean_absolute_difference_in_changes_between_members_as_percent_of_their_mean_size": 61.8}, "ωB97M-V against r²SCAN+rVV10": {"on_each_member's_sign": {"agree": 4, "disagree": 0}, "on_each_pair's_order": {"agree": 5, "disagree": 0, "too_close_to_tell": 1}, "mean_difference": 0.09, "mean_absolute_difference_as_percent_of_the_mean_size": 2.6, "mean_absolute_difference_in_changes_between_members_as_percent_of_their_mean_size": 11.0}, "RPBE against r²SCAN+rVV10": {"on_each_member's_sign": {"agree": 3, "disagree": 1}, "on_each_pair's_order": {"agree": 3, "disagree": 1, "too_close_to_tell": 2}, "mean_difference": -3.31, "mean_absolute_difference_as_percent_of_the_mean_size": 95.5, "mean_absolute_difference_in_changes_between_members_as_percent_of_their_mean_size": 111.4}}}, {"quantity": "the energy of the whole removal from this site, in eV", "methods_and_checks": ["A model of a step in thermal atomic layer etching. Materials and reagents are varied systematically, so this pair needn't be a known or workable etch. Each value is the energy of its equation's right side less the left, so a large positive one is a very unfavourable step. What isn't in square brackets is a gas. Each gas is the one written molecule, though some would condense or form dimers, as those of Al and Ga do strongly. Plane-wave PAW DFT, with no zero-point terms. Learned potentials proposed the structures, r²SCAN+rVV10 converged them, and any other method is a single point on those. RPBE has no dispersion term, so can put a state that dispersion binds, as it does a large adsorbed molecule, far too high. This sort missed our check against whether acetylacetone etches oxide powders continuously, a little or not at all, which tests only an order. Over 9 cases, the energy of an atom's whole removal from one flat face in r²SCAN+rVV10 put 7 of 20 like pairs (35%) in the measured order, where the mark was 75% and chance gives 50%. So these energies alone don't tell which oxides an acid etches. No other acid was tested. Split afterwards, 4 of 6 pairs of one valence were right, but only 3 of the other 14. The likely reason is that these energies lack the entropy of the gas that is used up, and so favour a metal that takes more ligands. With two or more ligands on the atom, one search alone can miss a far lower form. "], "members": [{"member": "bare CaO(100)", "note": "[surface] + 2 Htfac → [vacancy, 2 H] + Ca(tfac)₂.", "r²SCAN+rVV10": -0.74, "HSE06-D3(BJ)": -0.53, "rev-vdW-DF2": -0.64, "RPBE": -0.99, "ωB97M-V": -0.77}, {"member": "bare MgO(100)", "note": "[surface] + 2 Htfac → [vacancy, 2 H] + Mg(tfac)₂. Its own record lists a doubt.", "r²SCAN+rVV10": -0.21, "HSE06-D3(BJ)": 0.07, "rev-vdW-DF2": -0.13, "RPBE": -0.15, "ωB97M-V": -0.25}, {"member": "bare NiO(100)", "note": "[surface] + 2 Htfac → [vacancy, 2 H] + Ni(tfac)₂. In r²SCAN+rVV10 another spin of Ni(tfac)₂ lies within 0.3 eV, which the other methods didn't calculate and may prefer. The Ni ion's spin changes, on which methods differ much. HSE06-D3(BJ) is less sure here. Its own record lists a doubt.", "r²SCAN+rVV10": -0.09, "HSE06-D3(BJ)": 0.37, "rev-vdW-DF2": -0.75, "RPBE": -0.42, "ωB97M-V": 0.28}, {"member": "bare wurtzite ZnO(10-10)", "note": "[surface] + 2 Htfac → [vacancy, 2 H] + Zn(tfac)₂. Its own record lists a doubt.", "r²SCAN+rVV10": -0.97, "HSE06-D3(BJ)": -0.88, "rev-vdW-DF2": -0.86, "RPBE": -0.95, "ωB97M-V": -1.11}], "agreement": {"margin": 0.03, "all methods but RPBE": {"on_each_member's_sign": {"agree": 2, "disagree": 2}, "on_each_pair's_order": {"agree": 4, "disagree": 2}}, "all methods": {"on_each_member's_sign": {"agree": 2, "disagree": 2}, "on_each_pair's_order": {"agree": 3, "disagree": 3}}, "HSE06-D3(BJ) against r²SCAN+rVV10": {"on_each_member's_sign": {"agree": 2, "disagree": 2}, "on_each_pair's_order": {"agree": 6, "disagree": 0}, "mean_difference": 0.26, "mean_absolute_difference_as_percent_of_the_mean_size": 51.7, "mean_absolute_difference_in_changes_between_members_as_percent_of_their_mean_size": 37.2}, "rev-vdW-DF2 against r²SCAN+rVV10": {"on_each_member's_sign": {"agree": 4, "disagree": 0}, "on_each_pair's_order": {"agree": 4, "disagree": 2}, "mean_difference": -0.0925, "mean_absolute_difference_as_percent_of_the_mean_size": 47.3, "mean_absolute_difference_in_changes_between_members_as_percent_of_their_mean_size": 73.5}, "ωB97M-V against r²SCAN+rVV10": {"on_each_member's_sign": {"agree": 3, "disagree": 1}, "on_each_pair's_order": {"agree": 6, "disagree": 0}, "mean_difference": 0.04, "mean_absolute_difference_as_percent_of_the_mean_size": 28.9, "mean_absolute_difference_in_changes_between_members_as_percent_of_their_mean_size": 48.6}, "RPBE against r²SCAN+rVV10": {"on_each_member's_sign": {"agree": 4, "disagree": 0}, "on_each_pair's_order": {"agree": 4, "disagree": 2}, "mean_difference": -0.125, "mean_absolute_difference_as_percent_of_the_mean_size": 32.8, "mean_absolute_difference_in_changes_between_members_as_percent_of_their_mean_size": 45.4}}}, {"quantity": "the energy of the whole removal from the bulk crystal, in eV", "methods_and_checks": ["A model of a step in thermal atomic layer etching. Materials and reagents are varied systematically, so this pair needn't be a known or workable etch. Each value is the energy of its equation's right side less the left, so a large positive one is a very unfavourable step. What isn't in square brackets is a gas. Each gas is the one written molecule, though some would condense or form dimers, as those of Al and Ga do strongly. Plane-wave PAW DFT, with no zero-point terms. Learned potentials proposed the structures, r²SCAN+rVV10 converged them, and any other method is a single point on those. RPBE has no dispersion term, so can put a state that dispersion binds, as it does a large adsorbed molecule, far too high. This sort missed our check against whether acetylacetone etches oxide powders continuously, a little or not at all, which tests only an order. Over 9 cases, the energy of an atom's whole removal from one flat face in r²SCAN+rVV10 put 7 of 20 like pairs (35%) in the measured order, where the mark was 75% and chance gives 50%. So these energies alone don't tell which oxides an acid etches. No other acid was tested. Split afterwards, 4 of 6 pairs of one valence were right, but only 3 of the other 14. The likely reason is that these energies lack the entropy of the gas that is used up, and so favour a metal that takes more ligands. With two or more ligands on the atom, one search alone can miss a far lower form. "], "members": [{"member": "bare CaO(100)", "note": "[Ca's share of the crystal] + 2 Htfac → Ca(tfac)₂ + H₂O. It doesn't depend on the face.", "r²SCAN+rVV10": 0.07, "HSE06-D3(BJ)": 0.2, "rev-vdW-DF2": 0.04, "RPBE": -0.62, "ωB97M-V": -0.06}, {"member": "bare MgO(100)", "note": "[Mg's share of the crystal] + 2 Htfac → Mg(tfac)₂ + H₂O. It doesn't depend on the face. Its own record lists a doubt.", "r²SCAN+rVV10": 0.24, "HSE06-D3(BJ)": 0.43, "rev-vdW-DF2": 0.13, "RPBE": -0.36, "ωB97M-V": 0.14}, {"member": "bare NiO(100)", "note": "[Ni's share of the crystal] + 2 Htfac → Ni(tfac)₂ + H₂O. In r²SCAN+rVV10 another spin of Ni(tfac)₂ lies within 0.3 eV, which the other methods didn't calculate and may prefer. The Ni ion's spin changes, on which methods differ much. It doesn't depend on the face. Its own record lists a doubt.", "r²SCAN+rVV10": 0.33, "HSE06-D3(BJ)": 0.57, "rev-vdW-DF2": -0.42, "RPBE": -0.72, "ωB97M-V": 0.53}, {"member": "bare wurtzite ZnO(10-10)", "note": "[Zn's share of the crystal] + 2 Htfac → Zn(tfac)₂ + H₂O. It doesn't depend on the face. Its own record lists a doubt.", "r²SCAN+rVV10": 0.28, "HSE06-D3(BJ)": 0.27, "rev-vdW-DF2": 0.24, "RPBE": -0.2, "ωB97M-V": 0.15}], "agreement": {"margin": 0.03, "all methods but RPBE": {"on_each_member's_sign": {"agree": 2, "disagree": 2}, "on_each_pair's_order": {"agree": 2, "disagree": 4}}, "all methods": {"on_each_member's_sign": {"agree": 0, "disagree": 4}, "on_each_pair's_order": {"agree": 2, "disagree": 4}}, "HSE06-D3(BJ) against r²SCAN+rVV10": {"on_each_member's_sign": {"agree": 4, "disagree": 0}, "on_each_pair's_order": {"agree": 5, "disagree": 1}, "mean_difference": 0.137, "mean_absolute_difference_as_percent_of_the_mean_size": 62.0, "mean_absolute_difference_in_changes_between_members_as_percent_of_their_mean_size": 98.8}, "rev-vdW-DF2 against r²SCAN+rVV10": {"on_each_member's_sign": {"agree": 3, "disagree": 1}, "on_each_pair's_order": {"agree": 3, "disagree": 3}, "mean_difference": -0.233, "mean_absolute_difference_as_percent_of_the_mean_size": 101.1, "mean_absolute_difference_in_changes_between_members_as_percent_of_their_mean_size": 272.0}, "ωB97M-V against r²SCAN+rVV10": {"on_each_member's_sign": {"agree": 3, "disagree": 1}, "on_each_pair's_order": {"agree": 5, "disagree": 0, "too_close_to_tell": 1}, "mean_difference": -0.04, "mean_absolute_difference_as_percent_of_the_mean_size": 60.9, "mean_absolute_difference_in_changes_between_members_as_percent_of_their_mean_size": 124.4}, "RPBE against r²SCAN+rVV10": {"on_each_member's_sign": {"agree": 0, "disagree": 4}, "on_each_pair's_order": {"agree": 3, "disagree": 3}, "mean_difference": -0.705, "mean_absolute_difference_as_percent_of_the_mean_size": 306.5, "mean_absolute_difference_in_changes_between_members_as_percent_of_their_mean_size": 219.5}}}]}